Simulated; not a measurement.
{"formula": "BaCoOS", "space_group": "Cmcm", "property": "surface energy and band edges", "of": {"face": "(0 1 0)", "termination": "S, with Ba at 0.93 Å beneath it as cut"}, "method": {"name": "r²SCAN on a slab, with HSE06 for the band edges that are marked so", "program": "dft", "known_error": "Magnets with a gap are untested, and on ten faces of other crystals ionisation energies were on average 0.8 eV too low in r²SCAN and 0.4 eV off in HSE06, and up to 1.7 and 1.1 too low."}, "notes": ["The slab was started in the crystal's magnetic order, and no other was tried at the face.", "The band edges are the crystal's own, and leave out the face's states in the gap.", "The moments are sizes, for each element's outermost atoms, however deep those lie. Each is within a sphere whose radius is about 0.4 of its atom's shortest bond, so a change in that bond at the face changes the value by that alone.", "The cut breaks 16.6 Ba–S (3.21 Å) bonds per nm², for the two new faces together.", "The slab's atoms weren't shaken in DFT, so any distortion that orders the orbitals at the face may have been missed. In our tests with a U on six faces whose ions have a choice of orbitals, shaking lowered two surface energies, by 12 and 23%.", "The slab is bare and stoichiometric. A learned potential (PET-OMat) chose its cut and starting positions, from which r²SCAN relaxed it, with its middle held. A reconstruction may have been missed.", "The remaining notes are on the crystal's structure and ground state.", "r²SCAN can choose the wrong magnetic order, or give one to a crystal that really has none.", "r²SCAN puts the magnetic metals Cr, Fe and Co too low in energy beside many of their compounds, so this crystal's energy above the hull may be too high."], "caution": "The crystal's structure or ground state is in some doubt; see the notes after the results.", "structure": {"cell": {"a": 3.961, "b": 12.708, "c": 6.089}, "sites": [["Ba", "4c", 0, 0.386, 0.25], ["Co", "4c", 0, 0.0939, 0.25], ["O", "4a", 0, 0, 0], ["S", "4c", 0, 0.6874, 0.25]], "relaxed_in": "r²SCAN", "starting_structure": "a calculated one from the Materials Project", "slab": {"atoms": 48, "thickness_A": 19.1, "surface_cell": {"a": 6.09, "b": 7.92, "gamma": 90.0}}}, "values": {"surface_energy_J_per_m2": 0.57, "ionisation_energy_eV": 4.71, "electron_affinity_eV": 3.41, "ionisation_energy_hse06_eV": 5.97, "electron_affinity_hse06_eV": 2.85, "gap_at_face_eV": 1.09, "filled_surface_states_above_valence_top_eV": 0.21, "tensile_surface_stress_averaged_over_directions_N_per_m": 0.9, "outer_atoms_move_out_from_slab_middle_A": {"S": -0.01}, "moment_within_spheres_of_topmost_atoms_μB": {"Co": 2.18}, "their_moment_within_spheres_in_the_crystal_μB": {"Co": 2.19}}, "ground_state": {"method": "r²SCAN", "program": "dft", "energy_above_hull_meV_per_atom": 15, "magnetic_order": "antiferromagnetic"}, "notes_on_the_results": {"notes": ["The remaining notes are on the crystal's structure and ground state.", "Without a U, the gap in r²SCAN of a compound with moments on an open d shell can be several times too narrow."]}, "run_times": {"this_property": ["The learned potential PET-OMat, first guess at the structure, which DFT may not use (16 atoms): 11 s on 4 vCPUs (AMD EPYC).", "The learned potential PET-OMat, screening and relaxations of candidate slabs, 4 runs: from 48 s (at most 96 atoms, 1 face) to 4.8 min (at most 96 atoms, 13 faces) on 16 vCPUs (AMD EPYC), summing to 9.9 min.", "r²SCAN relaxation in a fixed cell, 6 runs (spin-polarised, cell with vacuum): from 29 s (32 atoms, 9 k-points, 6 steps) to 4.5 min (144 atoms, 4 k-points, 6 steps) on 16 vCPUs (AMD EPYC), summing to 8.9 min.", "r²SCAN single point, 9 runs (spin-polarised): from 9 s (16 atoms, 60 k-points) to 4.0 min (144 atoms, 10 k-points, cell with vacuum) on 16 vCPUs (AMD EPYC), summing to 11 min.", "r²SCAN single point, 3 runs (spin-polarised): from 26 s (16 atoms, 48 k-points) to 44 s (32 atoms, 4 k-points, cell with vacuum) on 4 vCPUs (AMD EPYC), summing to 1.7 min.", "r²SCAN single point with band energies, 3 runs (spin-polarised, cell with vacuum): from 69 s (48 atoms, 12 k-points, bands at 16 k-points) to 8.8 min (144 atoms, 10 k-points, bands at 10 k-points) on 16 vCPUs (AMD EPYC), summing to 11 min.", "r²SCAN single point with band energies (16 atoms, 24 k-points, bands at 1 k-point, spin-polarised): 18 s on 4 vCPUs (AMD EPYC).", "HSE06 single point with band energies (16 atoms, 24 k-points, bands at 3 k-points, spin-polarised): 32 s on 16 vCPUs (Intel Xeon).", "HSE06 single point, 2 runs (32 atoms, 4 k-points, spin-polarised, cell with vacuum): 1.7 to 1.8 min each on 16 vCPUs.", "HSE06 single point (96 atoms, 3 k-points, spin-polarised, cell with vacuum): 6.5 min on 32 vCPUs (AMD EPYC).", "Together these used 16 vCPU-hours.", "These runs were for 3 cuts of its faces together."]}}